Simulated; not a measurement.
{"formula": "Co3Ru", "space_group": "P-6m2", "property": "magnetic moments under pressure", "method": {"name": "r²SCAN, from cells of slightly less and more volume with the shape and atoms relaxed, at 0 K", "program": "dft", "known_error": "In our tests of r²SCAN on three strongly magnetic metals, the net moment's fall with pressure was within 12% of the measured one in two of them, but three times too small in YFe₂, and in 29 crystals whose d ln m/d ln V was 1 or more, another meta-GGA found no magnetic order in half, and typically differed by a factor of two in the rest."}, "notes": ["The remaining notes are on the crystal's structure and ground state.", "r²SCAN puts the magnetic metals Cr, Fe and Co too low in energy beside many of their compounds, so one that has been made can seem unstable, most of all where that element is among its competing phases.", "r²SCAN can give a metal moments that are too large, or that the real one lacks, and can choose the wrong order."], "caution": "The crystal's structure or ground state is in some doubt; see the notes after the results.", "values": {"log_moment_slope_with_log_volume": 0.71, "hydrostatic_bulk_modulus_GPa": 242}, "structure": {"cell": {"a": 2.574, "c": 8.062}, "sites": [["Co", "1a", 0, 0, 0], ["Co", "2h", "1/3", "2/3", 0.2428], ["Ru", "1b", 0, 0, 0.5]], "relaxed_in": "r²SCAN", "starting_structure": "an ordered model of a disordered alloy, made by putting other elements into a structure from the Materials Project or the Crystallography Open Database and relaxing it with the learned potential PET-OMat"}, "ground_state": {"method": "r²SCAN", "program": "dft", "energy_above_hull_meV_per_atom": 150, "magnetic_order": "antiferromagnetic"}, "notes_on_the_results": {"notes": ["With 2% less and more volume (steps of 0.02 in ln V), and the shape and atoms relaxed, in the same magnetic order, the pressure changes by +5.06 and −4.61 GPa, which is a bulk modulus of 242 GPa. Each 1% of volume changes a by 0.33% and c by 0.34%.", "The integral of the spin density's size, which is 1.57 μB per atom, changes by −1.45% when squeezed and by +1.40% when stretched, so d ln m/d ln V is 0.71.", "The remaining notes are on the crystal's structure and ground state.", "Another structure of this formula, one built by analogy with a form of RuIr₃, in space group I4/mmm, lies 11 meV per atom below the crystal."]}, "run_times": {"this_property": ["r²SCAN relaxation in a fixed cell, 5 runs (8 atoms, 1,083 k-points, spin-polarised): from 16 s (2 steps) to 22 s (3 steps) on 16 vCPUs (AMD EPYC), summing to 89 s."]}}